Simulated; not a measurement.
{"formula": "Ba4CaZr5O15", "space_group": "Cmmm", "property": "Bader charges", "method": {"name": "r²SCAN, with Bader's analysis of the density", "program": "our DFT code", "known_error": "In our tests on over 100 crystals, our DFT code's and VASP's mean charges of an element differed by 0.01 e in the median, and by about 0.3 e at most, in perchlorates, where our DFT code's match a calculation with all the electrons."}, "notes": ["A Bader charge is not an oxidation state: in a salt it's usually smaller, and in an alloy it also counts how the atoms share the space.", "Our own script averages the atoms' charges, and gives any maximum of the density on a bond between two like atoms of a non-metal or metalloid to those atoms.", "The remaining notes are on the crystal's structure and ground state.", "The gap in r²SCAN is typically 20 to 30% too narrow, by our tests."], "caution": "The crystal's structure or ground state is in some doubt; see the notes after the results.", "structure": {"cell": {"a": 5.928, "b": 29.563, "c": 4.187}, "sites": [["Ba", "4i", 0, 0.1998, 0], ["Ba", "4i", 0, 0.4012, 0], ["Ca", "2a", 0, 0, 0], ["Zr", "2c", 0.5, 0, 0.5], ["Zr", "4j", 0, 0.0982, 0.5], ["Zr", "4j", 0, 0.3005, 0.5], ["O", "2b", 0.5, 0, 0], ["O", "4f", 0.25, 0.25, 0.5], ["O", "4i", 0, 0.0955, 0], ["O", "4i", 0, 0.3002, 0], ["O", "8q", 0.247, 0.0487, 0.5], ["O", "8q", 0.2493, 0.1493, 0.5]], "relaxed_in": "r²SCAN", "starting_structure": "a calculated one from the Alexandria database"}, "values": {"mean_charges_e": {"Ba": 1.58, "Ca": 1.68, "Zr": 2.65, "O": -1.41}, "mean_basin_volumes_Å3": {"Ba": 22.5, "Ca": 14.1, "Zr": 9.8, "O": 14.2}}, "ground_state": {"method": "r²SCAN", "program": "our DFT code", "energy_above_hull_meV_per_atom": 41, "magnetic_order": "none"}, "notes_on_the_results": {"notes": ["The remaining notes are on the crystal's structure and ground state.", "Another structure of this formula, one from the Materials Project in space group I-42m, lies 12 meV per atom below the crystal."]}, "run_times": {"this_property": ["Our DFT code, r²SCAN single point with Bader charges (25 atoms, 100 k-points): 50 s on 4 vCPUs (Intel Xeon)."]}}